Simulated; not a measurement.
{"formula": "Ni8PtP2", "space_group": "Cm", "property": "orbital make-up of the electronic states", "method": {"name": "r²SCAN, with Löwdin's projections of the states", "program": "our DFT code", "known_error": "In our tests on 61 crystals, our DFT code and VASP agreed within 0.05 eV on a centre and 1 point on a share nine times in ten, but another choice of orbitals often changes a share by 10 to 60% of itself, and typically moves a centre by 0.1 eV, or by 0.3 for an early metal's d and 0.7 for a metal's p."}, "notes": ["Our DFT code projects the states on free atoms' orbitals, made orthogonal by Löwdin's method, and our own script averages over energy, so counts and shares are approximate.", "A shell's centre is the mean energy of the middle 80% of its filled states, over all its element's atoms, and its marks are the means around their 10% and 90% points. Its count includes its share of the bonds, so a formally empty shell has one too.", "Energies are from the Fermi level, and states are counted down to −12 eV, or −17 for P 3p. A shell may have gaps between its marks, so its centre is a mean and needn't be a level. Weight in a distant band can pull a mark far out, and the centre too.", "Densities of states are of both spins, and are converged to about 5%, except beside narrow peaks and in dips. Those at the Fermi level are averaged over about 0.1 eV, so beside a steep edge they take in its tail.", "The rest of the states lies in shells that aren't named, such as most elements' outer s, or in no orbital, as between the atoms. Most metals' empty p shells aren't projected on, so their neighbours' counts and shares take in part of that weight.", "These states are calculated without spin–orbit coupling, which would split Pt 5d."], "structure": {"cell": {"a": 6.031, "b": 11.584, "c": 4.254, "beta": 123.49}, "sites": [["Ni", "2a", 0, 0, 0], ["Ni", "2a", 0.2155, 0, 0.6766], ["Ni", "4b", 0.0916, 0.3844, 0.7249], ["Ni", "4b", 0.4004, 0.1955, 0.0711], ["Ni", "4b", 0.4208, 0.3168, 0.5808], ["Pt", "2a", 0.6755, 0, 0.2823], ["P", "4b", 0.1694, 0.1578, 0.3407]], "relaxed_in": "r²SCAN", "starting_structure": "a calculated one from the Alexandria database"}, "values": {"filled_shells": {"Ni 3d": {"electrons_per_atom": 8.9, "centre_eV": -2.04, "lower_mark_eV": -4.2, "upper_mark_eV": -0.6}, "Pt 5d": {"electrons_per_atom": 9.1, "centre_eV": -3.62, "lower_mark_eV": -5.4, "upper_mark_eV": -0.6}, "P 3p": {"electrons_per_atom": 3.7, "centre_eV": -5.9, "lower_mark_eV": -7.6, "upper_mark_eV": -2.7}}, "states_at_the_fermi_level_per_eV_per_atom": 0.78, "mean_states_per_eV_per_atom_in_ranges_from_the_fermi_level": {"−1.5 to 0 eV": 1.76, "−0.3 to 0 eV": 1.11, "0 to 0.3 eV": 0.72, "0 to 1.5 eV": 0.48}, "shares_at_the_fermi_level_percent": {"Ni 3d": 74, "Pt 5d": 12, "P 3p": 6, "the rest": 8}, "states_at_the_fermi_level_per_eV_per_atom_of_its_element": {"Ni 3d": 0.79, "Pt 5d": 1.06, "P 3p": 0.24}}, "ground_state": {"method": "r²SCAN", "program": "our DFT code", "energy_above_hull_meV_per_atom": 107, "magnetic_order": "none"}, "notes_on_the_results": {"notes": ["Within 1.5 eV of the Fermi level the density of states, per eV and atom and averaged over about 0.1 eV, is highest (2.23) at −1.40 eV. Within 1.5 eV of the Fermi level it is lowest (0.31) at +1.30 eV."]}, "run_times": {"this_property": ["Our DFT code, r²SCAN single point with density of states (11 atoms, 9×9×9 k-mesh, 17×17×17 k-mesh for the density of states): 4.2 min on 16 vCPUs (AMD EPYC)."]}}